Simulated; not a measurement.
{"formula": "Ba2Rh4InSn3", "space_group": "P-4m2", "property": "electric field gradients and quadrupole couplings", "method": {"name": "r²SCAN", "program": "dft", "known_error": "In our tests on 74 crystals, 83 quadrupole couplings of various elements lay typically 10% from the measured ones, and within 25% four times in five, though small ones can be far off."}, "notes": ["The gradients are for atoms at rest. Vzz is the tensor's principal value of largest size. A coupling is the size of eQVzz/h, for the isotope's tabulated quadrupole moment Q (Stone, IAEA, INDC(NDS)-0833, 2021). A site's number counts its element's sites in the structure's order.", "Spin–orbit coupling is left out, which can move the gradients at and beside In and Sn. In our tests it moved some heavy elements' by next to nothing, and Bi's in Bi₂Se₃ by over half."], "caution": "Some of these results are doubtful; see the notes after them.", "structure": {"cell": {"a": 4.609, "c": 10.967}, "sites": [["Ba", "2g", 0, 0.5, 0.2459], ["Rh", "1a", 0, 0, 0], ["Rh", "1b", 0.5, 0.5, 0], ["Rh", "2g", 0, 0.5, 0.6299], ["In", "1c", 0.5, 0.5, 0.5], ["Sn", "1d", 0, 0, 0.5], ["Sn", "2g", 0, 0.5, 0.8787]], "relaxed_in": "r²SCAN", "starting_structure": "a calculated one from the Alexandria database"}, "values": {"sites": {"Ba": {"Vzz_1e21_V_per_m2": -2.01, "asymmetry": 0.13, "isotope": "137Ba", "quadrupole_coupling_size_MHz": 11.5, "highest_NQR_line_MHz": 5.74}, "Rh1": {"Vzz_1e21_V_per_m2": 0.58, "asymmetry": 0.0}, "Rh2": {"Vzz_1e21_V_per_m2": 0.71, "asymmetry": 0.0}, "Rh3": {"Vzz_1e21_V_per_m2": -4.39, "asymmetry": 0.86}, "In": {"Vzz_1e21_V_per_m2": 1.95, "asymmetry": 0.0, "Vzz_axis": "along c", "isotope": "115In", "quadrupole_coupling_size_MHz": 36.5, "highest_NQR_line_MHz": 6.08}, "Sn1": {"Vzz_1e21_V_per_m2": -8.4, "asymmetry": 0.0}, "Sn2": {"Vzz_1e21_V_per_m2": -7.48, "asymmetry": 0.06}}}, "ground_state": {"method": "r²SCAN", "program": "dft", "energy_above_hull_meV_per_atom": 12, "magnetic_order": "none"}, "notes_on_the_results": {"notes": ["By Löwdin's projections, In's p orbital along the axis of Vzz holds 0.63 electrons, and the two across it 0.64 each on average. These counts move charge from anions to cations, so they compare only between sites with like neighbours, and to about 0.03 electron. In our tests an imbalance of under 0.2 electron followed the gradient poorly.", "At Ba, Rh1, Rh2, Rh3, Sn1 and Sn2, a coarser mesh of k-points may change the gradient by up to a quarter, or by 0.04 × 10²¹ V/m² where it is small.", "Where the asymmetry is near 1, Vzz's sign and axis say little."]}, "run_times": {"this_property": ["r²SCAN single point with electric field gradients (10 atoms, 1,620 k-points): 32 s on 16 vCPUs (AMD EPYC).", "r²SCAN single point with electric field gradients (10 atoms, 784 k-points): 55 s on 4 vCPUs (AMD EPYC).", "r²SCAN single point (10 atoms, 384 k-points): 57 s on 4 vCPUs (AMD EPYC).", "Together these used 16 vCPU-minutes."]}}